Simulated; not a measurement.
{"formula": "C12H18Cl4N2", "space_group": "P-1", "property": "spin–orbit splittings at the band edges", "method": {"name": "r²SCAN with spin–orbit coupling", "program": "dft", "known_error": "In our tests on 11 semiconductors with no atom heavier than tellurium, r²SCAN's split-off energies were typically 5% under the measured ones (in Carrier and Wei, arXiv:cond-mat/0403409), while its gaps are usually too narrow, and its spin splittings have had only one test against measurement (Sakano et al., arXiv:1205.3005)."}, "notes": ["The bands, and so the gap, were made self-consistent with spin–orbit coupling, with no atom moved.", "The crystal has an inversion, which with time reversal keeps every level twofold, so no band's spins are split.", "Coordinates of k are in the reciprocal axes of the conventional cell.", "The remaining notes are on the crystal's structure and ground state.", "In a crystal of molecules, the gap in r²SCAN+rVV10 was typically 35 to 45% narrower than by G₀W₀ in our tests."], "structure": {"cell": {"a": 5.525, "b": 9.182, "c": 15.05, "alpha": 101.17, "beta": 89.37, "gamma": 95.58}, "sites": [["C", "2i", -0.0041, 0.3525, 0.3683], ["C", "2i", 0.0513, 0.4185, 0.2857], ["C", "2i", 0.0731, 0.5516, 0.8605], ["C", "2i", 0.098, 0.7648, 0.4752], ["C", "2i", 0.1066, 0.2009, 0.4735], ["C", "2i", 0.1708, 0.7855, 0.8158], ["C", "2i", 0.1523, 0.2591, 0.3956], ["C", "2i", 0.2103, 0.6147, 0.5802], ["C", "2i", 0.2572, 0.6729, 0.5025], ["C", "2i", 0.2727, 0.5861, 0.9316], ["C", "2i", 0.3739, 0.8274, 0.8851], ["C", "2i", 0.4445, 0.1463, 0.7389], ["H", "2i", -0.0022, 0.1705, 0.1544], ["H", "2i", 0.0469, 0.4311, 0.837], ["H", "2i", 0.0682, 0.5404, 0.3042], ["H", "2i", 0.0986, 0.4116, 0.1084], ["H", "2i", 0.134, 0.8103, 0.4144], ["H", "2i", 0.2171, 0.8385, 0.7581], ["H", "2i", 0.1673, 0.7889, 0.9973], ["H", "2i", 0.2298, 0.1282, 0.4937], ["H", "2i", 0.2296, 0.3863, 0.2587], ["H", "2i", 0.2226, 0.5371, 0.9903], ["H", "2i", 0.3123, 0.2321, 0.3556], ["H", "2i", 0.3337, 0.5424, 0.6012], ["H", "2i", 0.3919, 0.9472, 0.9115], ["H", "2i", 0.3064, 0.1245, 0.788], ["H", "2i", 0.4181, 0.6467, 0.4631], ["H", "2i", 0.4709, 0.7732, 1.0062], ["H", "2i", 0.4418, 0.5448, 0.9037], ["H", "2i", 0.5464, 0.7927, 0.8566], ["N", "2i", 0.1376, 0.6242, 0.7844], ["N", "2i", 0.3203, 0.7506, 0.9626], ["Cl", "2i", 0.179, 0.1965, 0.9429], ["Cl", "2i", 0.2693, 0.8635, 0.2104], ["Cl", "2i", 0.3955, 0.0126, 0.6379], ["Cl", "2i", 0.4179, 0.3288, 0.7205]], "relaxed_in": "r²SCAN+rVV10", "starting_structure": "a measured one from the Crystallography Open Database"}, "values": {"r²SCAN_gap_without_the_coupling_eV": 3.71, "r²SCAN_gap_with_the_coupling_eV": 3.71, "valence_top_at": "near k = (0.5, 0, −0.08)", "conduction_bottom_at": "near k = (0.5, 0, −0.08)", "valence_spin_splitting_meV": 0, "valence_spin_splitting_coefficient_α_eV_Å": 0, "conduction_spin_splitting_meV": 0, "conduction_spin_splitting_coefficient_α_eV_Å": 0}, "ground_state": {"method": "r²SCAN+rVV10", "program": "dft", "energy_above_hull_meV_per_atom": 198, "magnetic_order": "none"}, "notes_on_the_results": {"notes": ["Without the coupling, neither edge is a threefold level that lies clear of the other bands, so no split-off energy is given.", "The remaining notes are on the crystal's structure and ground state.", "Its volume ends 7% smaller than in the measured structure from which it began. The calculation leaves out thermal and zero-point expansion."]}, "run_times": {"this_property": ["r²SCAN single point, 2 runs (72 atoms): 15 s (18 k-points) and 31 s (60 k-points) on 16 vCPUs (Intel Xeon).", "r²SCAN single point with band energies, 2 runs (72 atoms, 18 k-points): 9 s (bands at 24 k-points) and 41 s (bands at 61 k-points) on 16 vCPUs.", "r²SCAN+SOC single point with band energies (72 atoms, 18 k-points, with a search for the band edges over many further k-points): 59 s on 16 vCPUs (Intel Xeon).", "Together these used 41 vCPU-minutes."]}}